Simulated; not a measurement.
{"formula": "CsK3Ag2As2", "space_group": "Pm", "property": "spin–orbit splittings at the band edges", "method": {"name": "r²SCAN with spin–orbit coupling", "program": "dft", "known_error": "In our tests on 11 semiconductors with no atom heavier than tellurium, r²SCAN's split-off energies were typically 5% under the measured ones (in Carrier and Wei, arXiv:cond-mat/0403409), while its gaps are usually too narrow, and its spin splittings have had only one test against measurement (Sakano et al., arXiv:1205.3005)."}, "notes": ["The bands, and so the gap, were made self-consistent with spin–orbit coupling, with no atom moved.", "Coordinates of k are in the reciprocal axes of the conventional cell.", "The remaining notes are on the crystal's structure and ground state.", "The gap in r²SCAN+rVV10 is typically 20 to 30% too narrow, by our tests."], "values": {"r²SCAN_gap_without_the_coupling_eV": 1.35, "r²SCAN_gap_with_the_coupling_eV": 1.33, "valence_top_at": "near k = (0.06, 0.19, −0.19)", "conduction_bottom_at": "Γ", "valence_spin_splitting_meV": 10, "conduction_spin_splitting_meV": 0, "conduction_spin_splitting_coefficient_α_eV_Å": 0.16}, "structure": {"cell": {"a": 6.284, "b": 6.025, "c": 6.728, "beta": 104.44}, "sites": [["Cs", "1a", 0, 0, 0], ["K", "1a", 0.3531, 0, 0.6689], ["K", "1b", 0.0867, 0.5, 0.3624], ["K", "1b", 0.741, 0.5, 0.6952], ["Ag", "2c", 0.5499, 0.2521, 0.1866], ["As", "1a", 0.7855, 0, 0.4549], ["As", "1b", 0.3087, 0.5, 0.9179]], "relaxed_in": "r²SCAN+rVV10", "starting_structure": "a calculated one from the Open Quantum Materials Database"}, "ground_state": {"method": "r²SCAN+rVV10", "program": "dft", "energy_above_hull_meV_per_atom": 18, "magnetic_order": "none"}, "notes_on_the_results": {"notes": ["Without the coupling, neither edge is a threefold level that lies clear of the other bands, so no split-off energy is given.", "Spins at the valence edge: the band's two branches lie 10 meV apart. The edge is a valley away from the k-points at which time reversal makes them meet, so it has no linear coefficient. Of such points the band comes nearest to the edge at Γ, 11 meV lower, near which its branches part by 2αk, with α of 0.07 eV Å along [0 1 0], under 0.05 roughly along [3 0 1], and next to nothing at right angles to both.", "Spins at the conduction edge: the band's two branches lie within 1 meV of each other. Near Γ they part by 2αk, with a linear coefficient α of 0.16 eV Å along [0 1 0] and next to nothing across it. The spins keep mostly to one axis, roughly along [3 0 −2]. Their component along it makes up 100% of their squared length, with each direction of k weighted by its splitting squared. Rashba's pattern makes up 48% of the spins' squared length, with the same weights."]}, "run_times": {"this_property": ["r²SCAN single point, 2 runs (8 atoms): 9 s (36 k-points) and 24 s (150 k-points) on 4 vCPUs (Intel Xeon).", "r²SCAN single point with band energies (8 atoms, 36 k-points, bands at 113 k-points): 16 s on 16 vCPUs (Intel Xeon).", "r²SCAN single point with band energies (8 atoms, 36 k-points, bands at 37 k-points): 18 s on 4 vCPUs (Intel Xeon).", "r²SCAN+SOC single point with band energies (8 atoms, 36 k-points, with a search for the band edges over many further k-points): 21 s on 16 vCPUs (AMD EPYC).", "Together these used 13 vCPU-minutes."]}}